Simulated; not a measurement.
{"formula": "Zr2Cr4Co3C3", "space_group": "C2/c", "property": "Bader charges", "method": {"name": "r²SCAN, with Bader's analysis of the density", "program": "our DFT code", "known_error": "In our tests on over 100 crystals, our DFT code's and VASP's mean charges of an element differed by 0.01 e in the median, and by about 0.3 e at most, in perchlorates, where our DFT code's match a calculation with all the electrons."}, "notes": ["A Bader charge is not an oxidation state: in a salt it's usually smaller, and in an alloy it also counts how the atoms share the space.", "Our own script averages the atoms' charges, and gives any maximum of the density on a bond between two like atoms of a non-metal or metalloid to those atoms.", "Electrons between the atoms, as in an electride, count as an atom's unless the density has a maximum there.", "The remaining notes are on the crystal's structure and ground state.", "r²SCAN puts the magnetic metals Cr, Fe and Co too low in energy beside many of their compounds, so one that has been made can seem unstable, most of all where that element is among its competing phases.", "r²SCAN can give a metal moments that are too large, or that the real one lacks, and can choose the wrong order."], "caution": "The crystal's structure or ground state is in some doubt; see the notes after the results.", "structure": {"cell": {"a": 8.814, "b": 5.101, "c": 12.84, "beta": 104}, "sites": [["Zr", "8f", 0.0389, 0.0819, 0.8809], ["Cr", "8f", 0.1114, 0.4089, 0.0816], ["Cr", "8f", 0.2254, 0.4202, 0.4184], ["Co", "4e", 0, 0.4182, 0.25], ["Co", "8f", 0.2501, 0.1665, 0.2503], ["C", "4c", 0.25, 0.25, 0], ["C", "8f", 0.0871, 0.2614, 0.4999]], "relaxed_in": "r²SCAN", "starting_structure": "a calculated one from the Open Quantum Materials Database"}, "values": {"mean_charges_e": {"Zr": 1.74, "Cr": 0.88, "Co": -0.69, "C": -1.64}, "mean_basin_volumes_Å3": {"Zr": 12.6, "Cr": 9.7, "Co": 15.1, "C": 10.2}}, "ground_state": {"method": "r²SCAN", "program": "our DFT code", "energy_above_hull_meV_per_atom": 127, "magnetic_order": "ferromagnetic", "kind_of_order_is_decided_in_this_method": false}, "notes_on_the_results": {"notes": ["The remaining notes are on the crystal's structure and ground state.", "The magnetic order is undecided, since the lowest states are too close to rank with confidence."]}, "run_times": {"this_property": ["Our DFT code, r²SCAN single point with Bader charges (24 atoms, 300 k-points, spin-polarised): 1.7 min on 16 vCPUs (AMD EPYC)."]}}